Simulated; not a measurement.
{"formula": "Ta5Nb4W", "space_group": "P4/mmm", "property": "optical response and colour of a metal", "method": {"name": "r²SCAN", "program": "dft", "known_error": "In our tests on 21 metals, its reflectance near 633 nm missed the measured one by 4 percentage points in the median, but by 19 to 28 in copper, TiN and AuAl₂, and in an earlier test by 38 in VN."}, "notes": ["The spectrum is that of independent particles, without local fields or spin–orbit coupling. The free electrons' damping isn't calculated, but taken as 0.1 eV. The transitions between bands are smeared by 0.1 eV, and their lifetimes, which would smooth peaks and dips, are left out.", "A reflectance is a flat surface's at normal incidence, and the colour is that of its mirror reflection in daylight. They and ε are means over polarisations. The film is free-standing and has that mean ε, and the sunlight is AM1.5G. The sphere is far smaller than the wavelength, and a value for a range is a mean over photon energy. The dip is the lowest clear local minimum from 390 to 750 nm, and its place is only rough.", "The lowest plasmon is taken as the first energy at which ε₁ rises through zero with an ε₂ under 2, or under 5 if that zero is sharp. The strongest peak of energy loss can lie far higher. Over 8 eV ε₁ often grazes zero, so the plasmon can be many eV wide, and another zero could have counted. Its energy hasn't been tested against measurement."], "values": {"unscreened_plasma_energy_of_free_electrons_eV": 7.69, "least_unscreened_plasma_energy_over_polarisations_eV": 6.43, "polarisation_of_plasmon_and_onset": "across c", "lowest_plasmon_eV": 22.27, "interband_onset_eV": null, "reflectance_percent": {"450 nm": 49, "550 nm": 46, "633 nm": 50, "650 nm": 53}, "permittivity_at_633_nm": {"ε1": -2.5, "ε2": 13}, "dip_in_reflectance": {"wavelength_nm": 560, "reflectance_percent": 45}, "interband_ε2": {"0.5 eV": 38, "0.75 eV": 14, "1 eV": 9.2, "1.25 eV": 9.0, "1.5 eV": 10, "2 eV": 12, "3 eV": 18, "5 eV": 23}, "plasmonic_quality_−ε1/ε2_at_633_nm": 0.2, "colour_CIELAB": {"L*": 74, "a*": 3, "b*": -2, "C*": 4}, "sunlight_absorbed_by_an_opaque_piece_percent": 33, "daylight_through_a_10_nm_film_percent": 31, "width_of_hyperbolic_range_eV": 0.0, "absorption_of_a_small_sphere_in_water_um2_per_um3": {"400 to 700 nm": 15, "700 to 1350 nm": 4.9}, "mean_interband_ε2_from_800_to_2500_nm": 13}, "structure": {"cell": {"a": 3.283, "c": 16.503}, "sites": [["Ta", "1a", 0, 0, 0], ["Ta", "2g", 0, 0, 0.2019], ["Ta", "2g", 0, 0, 0.4046], ["Nb", "2h", 0.5, 0.5, 0.1011], ["Nb", "2h", 0.5, 0.5, 0.3021], ["W", "1d", 0.5, 0.5, 0.5]], "relaxed_in": "r²SCAN", "starting_structure": "a calculated one from the Alexandria database"}, "ground_state": {"method": "r²SCAN", "program": "dft", "energy_above_hull_meV_per_atom": 16, "magnetic_order": "none"}, "notes_on_the_results": {"notes": ["The free electrons' plasma energy is 7.69 eV (8.3 across c and 6.4 along c). The plasmon is given for light polarised across c, where the crystal conducts best. That polarisation's ε₁ first rises through zero at 2.09 eV, but with an ε₂ of 13 that is too damped to count as a plasmon. The lowest zero that is sharp, or has little loss, is the plasmon at 22.27 eV.", "Up to 8 eV, the mean ε₂ of the transitions between bands has local peaks of 18 at 3.0 eV and 23 at 5.0 eV. For light polarised across c, the ε₂ of the transitions between bands is already over 1 at 0.3 eV, the lowest energy that is looked at, so no onset is given. A clear window, in which it stays under 1 just above the plasmon, is looked for only where the plasmon lies under 5 eV.", "At 633 nm, depending on the polarisation, it reflects 51% across c and 49% along c, a contrast of 2 points.", "Between 0.5 and 5 eV, a small sphere of it in water absorbs with its most prominent peak at 4.00 eV, where its cross-section for each volume is 28 μm² per μm³ and ε is 1.5 + 13i for the polarisation that absorbs most. The sphere's plasmon needs ε₁ near −3.5 and a small ε₂.", "From 3.30 eV to 3.43 eV, ε₁ is negative for one polarisation and positive for another. But to count as hyperbolic it has to be larger in size than ε₂ in both, and no such range is 0.05 eV wide. Within that stretch it comes nearest at 3.36 eV, where ε is −0.27 + 17i across c and 0.26 + 17i along c."]}, "run_times": {"this_property": ["r²SCAN single point with independent-particle optics (10 atoms, 507 k-points, 173 bands, k·p interpolation between the k-points): 95 s on 4 vCPUs (AMD EPYC)."]}}